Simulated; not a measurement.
{"formula": "La4Fe2Sn5", "space_group": "P-1", "property": "orbital make-up of the electronic states", "method": {"name": "r²SCAN, with Löwdin's projections of the states", "program": "our DFT code", "known_error": "In our tests on 61 crystals, our DFT code and VASP agreed within 0.05 eV on a centre and 1 point on a share nine times in ten, but another choice of orbitals often changes a share by 10 to 60% of itself, and typically moves a centre by 0.1 eV, or by 0.3 for an early metal's d and 0.7 for a metal's p."}, "notes": ["Our DFT code projects the states on free atoms' orbitals, made orthogonal by Löwdin's method, and our own script averages over energy, so counts and shares are approximate.", "A shell's centre is the mean energy of the middle 80% of its filled states, over all its element's atoms, and its marks are the means around their 10% and 90% points. Its count includes its share of the bonds, so a formally empty shell has one too.", "Energies are from the Fermi level, and states are counted down to −12 eV, or −17 for La 5d, Sn 5s and Sn 5p. A shell may have gaps between its marks, so its centre is a mean and needn't be a level. Weight in a distant band can pull a mark far out, and the centre too.", "Densities of states are of both spins, and are converged to about 5%, except beside narrow peaks and in dips. Those at the Fermi level are averaged over about 0.1 eV, so beside a steep edge they take in its tail.", "The rest of the states lies in shells that aren't named, such as most elements' outer s, or in no orbital, as between the atoms. Most metals' empty p shells aren't projected on, so their neighbours' counts and shares take in part of that weight.", "The d shell of La is wide enough to take in part of the neighbours' states, so its weight in the filled states and at the Fermi level can be too high.", "The f shell of La is empty in the free atom, so its count is mixed in from other states, and its weight in the filled states and at the Fermi level depends much on the projection.", "These states are calculated without spin–orbit coupling, which would split Sn 5p.", "The remaining notes are on the crystal's structure and ground state.", "r²SCAN puts the magnetic metals Cr, Fe and Co too low in energy beside many of their compounds, so one that has been made can seem unstable, most of all where that element is among its competing phases.", "r²SCAN can give a metal moments that are too large, or that the real one lacks, and can choose the wrong order."], "values": {"filled_shells": {"La 5d": {"electrons_per_atom": 2.2, "centre_eV": -2.01, "lower_mark_eV": -6.4, "upper_mark_eV": -0.4}, "La 4f": {"electrons_per_atom": 0.1, "centre_eV": -1.41, "lower_mark_eV": -4.3, "upper_mark_eV": -0.3}, "Fe 3d": {"electrons_per_atom": 6.7, "centre_eV": -2.51, "lower_mark_eV": -3.8, "upper_mark_eV": -0.5}, "Sn 5s": {"electrons_per_atom": 1.4, "centre_eV": -7.4, "lower_mark_eV": -8.8, "upper_mark_eV": -4.4}, "Sn 5p": {"electrons_per_atom": 2.9, "centre_eV": -2.23, "lower_mark_eV": -4.8, "upper_mark_eV": -0.8}}, "states_at_the_fermi_level_per_eV_per_atom": 0.42, "mean_states_per_eV_per_atom_in_ranges_from_the_fermi_level": {"−1.5 to 0 eV": 0.79, "−0.3 to 0 eV": 0.48, "0 to 0.3 eV": 0.48, "0 to 1.5 eV": 0.79}, "shares_at_the_fermi_level_percent": {"La 5d": 39, "Fe 3d": 32, "Sn 5p": 18, "La 4f": 5, "Sn 5s": 1, "the rest": 6}, "states_at_the_fermi_level_per_eV_per_atom_of_its_element": {"La 5d": 0.45, "La 4f": 0.056, "Fe 3d": 0.74, "Sn 5s": 0.013, "Sn 5p": 0.16}}, "structure": {"cell": {"a": 4.718, "b": 7.775, "c": 8.907, "alpha": 84.32, "beta": 75.08, "gamma": 72.42}, "sites": [["La", "2i", 0.0545, 0.5968, 0.2784], ["La", "2i", 0.3354, 0.0467, 0.282], ["Fe", "2i", 0.197, 0.692, 0.8621], ["Sn", "1a", 0, 0, 0], ["Sn", "2i", 0.3637, 0.3282, 0.9759], ["Sn", "2i", 0.3697, 0.6978, 0.5551]], "relaxed_in": "r²SCAN", "starting_structure": "a guess, made by putting other elements into a known structure and scaling its cell"}, "ground_state": {"method": "r²SCAN", "program": "our DFT code", "energy_above_hull_meV_per_atom": 109, "magnetic_order": "antiferromagnetic"}, "notes_on_the_results": {"notes": ["Within 1.5 eV of the Fermi level the density of states, per eV and atom and averaged over about 0.1 eV, is highest (1.16) at the upper end of that range. Within 1.5 eV of the Fermi level it is lowest (0.42) at +0.05 eV.", "The remaining notes are on the crystal's structure and ground state.", "The crystal's relaxation began in space group C2/m with 11 atoms in the primitive cell, and didn't keep that symmetry."]}, "run_times": {"this_property": ["Our DFT code, r²SCAN single point with density of states (22 atoms, 80 k-points, 576-point k-mesh for the density of states, spin-polarised): 5.9 min on 16 vCPUs (AMD EPYC)."]}}